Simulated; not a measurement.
{"film": "amorphous LaAlO₃", "gas": "HF", "bond": "Al–O", "reaction": "Al–O + HF → Al–F + H–O", "method": "Plane-wave PAW DFT in VASP 6.6.1, at Γ, in fixed periodic cells with one molecule and no spin. The learned potential PET-MAD, with D3(BJ), proposed paths from each bond's roomiest sides, chose the bonds that DFT repeats, and chose the optimiser's steps. r²SCAN+rVV10 converged every minimum and saddle on its own forces at 400 eV, and relaxed down both sides of each saddle. Vibrations, and the energies that an outcome or a doubt quotes, are also at those settings. The other energies are single points at those structures, at 600 eV and with harder PAW datasets for most non-metals, in r²SCAN+rVV10, r²SCAN, rev-vdW-DF2 and PBE0-D3(BJ), of which the last three may prefer other structures. The top and the products were also tried as a triplet and with opposed spins, in r²SCAN+rVV10.", "cells": "The film is modelled by 6 periodic cells, with no surface, which were chosen from 8 for a low energy and a wide gap. First the learned potential PET-MAD-S 1.6 quenched them from the melt at a median of about 60 K/ps, with springs to keep hot anions from pairing. r²SCAN, in an earlier build of our DFT code, then aged each by keeping whichever of over 100 local disturbances lowered it, and r²SCAN+rVV10 relaxed it to zero stress. This record uses 3 of them, with their atoms relaxed again in VASP.", "atoms_in_a_cell": {"Al": 21, "La": 21, "O": 63}, "check_against_measurements": "These reactions missed our check against the literature, which is thin, and covers only H₂O and H₂ at Si–O, Ge–O, Si–Si and Si–N. With zero-point energies, r²SCAN+rVV10's lowest energies of reaction were 0.5 to 1.6 eV under four measured enthalpies, in silica, a sodium silicate and amorphous silicon, with one sign right. That mean error of 1.1 eV, or 530% of their size, misses both our first mark of 35% and the looser 0.3 eV that replaced it. Looking afterwards, we found each measured value between our lowest and typical ones, so these quickly made cells' most strained bonds are probably weaker than those that such measurements see. Only two of three measured orders were right, as H₂ came out harder to free from silicon than from its nitride. Two barriers met their mark of 25% on average, which says little: H₂'s release from silicon was 36% too high, and SiO₂'s typical barrier for H₂O matched a value that a model only extrapolates from the growth of cracks.", "known_errors": "In 14 such reactions of small molecules, all four functionals put the top too low against CCSD(T), by 0.16 to 0.23 eV on average (12 to 18%). So their agreement doesn't bound the error, and a rate may be 10³ to 10⁴ times too high at 25 °C, though tunnelling would raise the true one. Their energies of reaction were 0.03 to 0.05 eV off (4 to 8%). At 26 bonds in films, none of them a sulphide or selenide, our second DFT code agreed in r²SCAN+rVV10 to about 0.01 eV (1 to 2%). So did a 2×2×2 mesh, but for In₂O₃ and silicon's Si–Si, where it was 0.05 to 0.08 eV higher (3 to 13%). The search can miss the molecule's lowest pose near a bond, which leaves a barrier too low. The rest is by the learned potential. In a cell twice as wide, tops moved by 0.05 eV on average (3%) and products by 0.08 eV (13%), mostly down. The choice of random bonds leaves a typical value unsure by about 0.2 eV (11% of a top, and 27% of an energy of reaction), and a lowest value depends on these cells' few most strained bonds. The search is less sure in a film with a metal. In three of six such cases, twice the effort found a top or products 0.3 to 0.4 eV lower (about half the lowest values' mean size). It moved medians by up to 0.4 eV (45% of their mean size) for H₂O, and by up to 1.9 eV (160%) for HBr in Al₂O₃, so a large molecule's typical values in a dense film mean little.", "definitions": "The molecule H–Y splits across one of the film's bonds M–X, to give M–Y and X–H. Here M is Al, X is O, and Y is the molecule's F. At a metal, Y usually ends among several cations, of which M is only one and needn't be the nearest, so a film's different bonds can give much the same products. Energies over the free gas include the strain of making room in a cell of fixed volume, which a surface would spare, and which can outweigh the bonds' own energies in a dense film or for a large molecule. The molecule reacts alone, inside the film. A second molecule, a surface, a charge or a radical can lower the barrier greatly. Other reactions, as where H goes to an atom that isn't bonded to M, weren't searched, and may be easier or end lower. These products too may lie lower once they have moved further apart. The top is the path's highest saddle, and the barrier counts from the lowest minimum found before it, which is usually the intact molecule near the bond or bound to M. Its way through the film to that minimum isn't included, and may be the slower step. The potential also proposed other forms of the molecule and of the products near the path's two ends, and the ways between those and the path weren't followed. The energy of reaction is that of the products' lowest form found. Where the film relaxed lower once the gas was taken away, energies count from that. Rates are for one bond, by harmonic transition-state theory, with no tunnelling or back reaction. Only the molecule, M, X and X's own H vibrate, none more softly than 60 cm⁻¹. A prefactor goes with the barrier as given, and so holds the zero-point term. The rate at 1 bar is the rate once there times the chance that a molecule is there, in equilibrium with an ideal gas, and free energies have each gas at 1 bar. The film needn't last at these temperatures.", "search": "The cells have 257 such bonds. The potential searched 24 at random, and 24 more whose tops or products were their cell's lowest in a quicker look at the rest. At the random ones it found products that didn't last at 8, the molecule falling apart once it was put there at 7, the molecule splitting at another bond first at 7 and no path at 2. Those counts aren't DFT's.", "summary_eV": {"the lowest top over the free gas": {"note": "Of the 5 bonds studied, the molecule falls apart with no barrier once it's put there at 5. The lowest start with no barrier lies about 0.7 eV under the free gas, in r²SCAN+rVV10. By the potential, the molecule splits at another bond first at 7 of 24 random bonds, so it may have easier ways to react."}, "the barrier at the bond with the lowest top": {"note": "Of the 5 bonds studied, the molecule falls apart with no barrier once it's put there at 5. By the potential, the molecule splits at another bond first at 7 of 24 random bonds, so it may have easier ways to react."}, "the lowest energy of reaction": {"r²SCAN+rVV10": -2.16, "r²SCAN": -1.99, "rev-vdW-DF2": -1.78, "PBE0-D3(BJ)": -2.09, "note": "M and X stay bonded."}, "a typical top over the free gas": {"note": "Of the 2 typical bonds studied, the molecule falls apart with no barrier once it's put there at 2."}, "a typical barrier": {"note": "None is given at a metal, where it would mostly measure dragging a bound molecule from another cation to a crowded bond."}, "a typical energy of reaction": {"r²SCAN+rVV10": -0.55, "r²SCAN": -0.36, "rev-vdW-DF2": -0.35, "PBE0-D3(BJ)": -0.38, "note": "It's over 2 bonds. The potential found a path of this reaction's own at only 7 of 24 random bonds. M and X stay bonded at 2 of them. A doubt at one of them: With the gas taken from the path's start, the film relaxes to a form 0.95 eV over its first, so energies over the bare film may be too high by as much. A doubt at one of them: With the gas taken from the path's start, the film relaxes to a form 0.36 eV over its first, so energies over the bare film may be too high by as much."}}, "methods_agree_on": {"the sign of the lowest energy of reaction": true, "the sign of a typical energy of reaction": true, "the order of their energies of reaction": true}, "bonds": [{"cell": 1, "atoms_M_and_X": [3, 84], "chosen_for": "being typical", "no_result": "r²SCAN+rVV10 gave no result here. The products didn't come to rest."}, {"cell": 1, "atoms_M_and_X": [11, 85], "chosen_for": "being typical", "no_result": "r²SCAN+rVV10 gave no result here. The products didn't come to rest."}, {"cell": 1, "atoms_M_and_X": [13, 57], "chosen_for": "a low top", "outcome": "Once put beside the bond, the molecule falls apart with no barrier. It was let go from a structure that the potential had relaxed with the molecule held together, which is no minimum, and which r²SCAN+rVV10 at 400 eV puts about 0.2 eV under the free gas. The products' lowest form is 0.37 eV under the path's own end. M and X stay bonded in the products.", "over_the_free_gas_and_the_bare_film_eV": {"products": {"r²SCAN+rVV10": -2.02, "r²SCAN": -1.83, "rev-vdW-DF2": -1.69, "PBE0-D3(BJ)": -1.86}}, "r²SCAN+rVV10": {"zero-point_energies_to_add_eV": {"products": 0.1}, "bare_film": {"M's_neighbours_Å": "O 1.74, O 1.76, O 1.76, O 1.79", "X's_neighbours_Å": "Al 1.76, La 2.51, La 2.70, La 2.75", "angles_at_X_from_M_degrees": [84, 123, 131], "distances_Å": {"M–X": 1.76}, "Bader_charges": {"M": 2.47, "X": -1.55}, "gap_at_Γ_eV": {"r²SCAN+rVV10": 3.95, "PBE0-D3(BJ)": 5.87}}, "products": {"distances_Å": {"M–X": 1.86, "M–Y": 1.94, "Y–H": 2.68, "X–H": 1.01}, "Bader_charges": {"M": 2.5, "X": -1.49, "Y": -0.86, "H": 0.63}, "Y's_neighbours_Å": "Al 1.94, La 2.48, La 2.61", "other_bonds_changed": {"made": {"La–O": 1, "La–F(Y)": 2}, "parted": {"La–O": 1}}, "gap_at_Γ_eV": {"r²SCAN+rVV10": 4.0, "PBE0-D3(BJ)": 5.9}}, "atoms_about_M_in_the_products_Å": "Al(M) 0.00 0.00 0.00; O -0.93 -1.50 -0.01; O -0.52 0.65 -1.59; O -0.39 1.51 0.92; O(X) 1.73 -0.25 -0.63; F(Y) 0.63 -0.55 1.75; H(H) 1.82 -1.25 -0.55; La 0.83 -0.20 -3.16; O 1.92 -2.80 0.04; La 0.27 -3.00 1.66; O 3.10 0.92 1.99; La 1.27 1.35 3.41; La 3.66 1.64 -0.53; O 1.93 -2.42 -2.67; La 3.71 -1.49 1.12; Al 1.61 -3.66 -1.46; O 2.23 -2.33 2.94; Al 3.56 -1.66 -2.74; O 4.43 -1.63 -1.23", "rates": {"25 °C": {"free_energy_of_reaction_eV": -1.49}, "400 °C": {"free_energy_of_reaction_eV": -0.9}, "900 °C": {"free_energy_of_reaction_eV": -0.14}}}}, {"cell": 2, "atoms_M_and_X": [6, 72], "chosen_for": "being typical", "outcome": "Once put beside the bond, the molecule falls apart with no barrier. It was let go from a structure that the potential had relaxed with the molecule held together, which is no minimum, and which r²SCAN+rVV10 at 400 eV puts about 0.8 eV over the free gas. M and X stay bonded in the products.", "over_the_free_gas_and_the_bare_film_eV": {"products": {"r²SCAN+rVV10": -0.28, "r²SCAN": -0.1, "rev-vdW-DF2": -0.02, "PBE0-D3(BJ)": -0.19}}, "r²SCAN+rVV10": {"zero-point_energies_to_add_eV": {"products": 0.11}, "bare_film": {"M's_neighbours_Å": "O 1.75, O 1.75, O 1.77, O 1.77", "X's_neighbours_Å": "Al 1.77, La 2.33, La 2.52, La 2.53", "angles_at_X_from_M_degrees": [98, 101, 139], "distances_Å": {"M–X": 1.77}, "Bader_charges": {"M": 2.45, "X": -1.51}, "gap_at_Γ_eV": {"r²SCAN+rVV10": 4.14, "PBE0-D3(BJ)": 6.0}}, "products": {"distances_Å": {"M–X": 1.87, "M–Y": 1.94, "Y–H": 2.09, "X–H": 1.0}, "Bader_charges": {"M": 2.49, "X": -1.44, "Y": -0.87, "H": 0.6}, "Y's_neighbours_Å": "Al 1.94, La 2.49, La 2.53, La 3.01", "other_bonds_changed": {"made": {"Al–O": 1, "La–O": 6, "La–F(Y)": 2}, "parted": {"La–O": 6}}, "gap_at_Γ_eV": {"r²SCAN+rVV10": 4.11, "PBE0-D3(BJ)": 6.02}}, "atoms_about_M_in_the_products_Å": "Al(M) 0.00 0.00 0.00; O 1.35 -0.77 -0.83; O -0.43 1.42 -0.98; O -1.53 -0.72 -0.64; O(X) -0.57 -0.34 1.75; F(Y) 1.14 1.13 1.10; H(H) -0.31 0.38 2.40; Al -2.02 0.85 -1.83; La 0.38 3.29 0.13; La -2.17 -2.26 1.41; La 1.47 -0.90 3.30; O 2.82 2.38 -0.65; O -1.20 3.06 2.21; La -2.53 0.98 2.92; O -0.46 1.02 4.04; La 3.48 1.65 1.91; O 2.00 3.57 2.12", "rates": {"25 °C": {"free_energy_of_reaction_eV": 0.25}, "400 °C": {"free_energy_of_reaction_eV": 0.84}, "900 °C": {"free_energy_of_reaction_eV": 1.6}}}, "doubts": ["Some of these results are doubtful; see the notes after them."], "notes_on_the_results": {"doubts": ["With the gas taken from the path's start, the film relaxes to a form 0.95 eV over its first, so energies over the bare film may be too high by as much."]}}, {"cell": 2, "atoms_M_and_X": [8, 76], "chosen_for": "low products", "outcome": "Once put beside the bond, the molecule falls apart with no barrier. It was let go from a structure that the potential had relaxed with the molecule held together, which is no minimum, and which r²SCAN+rVV10 at 400 eV puts about 0.0 eV over the free gas. M and X stay bonded in the products.", "over_the_free_gas_and_the_bare_film_eV": {"products": {"r²SCAN+rVV10": -2.16, "r²SCAN": -1.99, "rev-vdW-DF2": -1.78, "PBE0-D3(BJ)": -2.09}}, "r²SCAN+rVV10": {"zero-point_energies_to_add_eV": {"products": 0.09}, "bare_film": {"M's_neighbours_Å": "O 1.74, O 1.75, O 1.76, O 1.88", "X's_neighbours_Å": "Al 1.76, Al 1.79, La 2.78", "angles_at_X_from_M_degrees": [95, 121], "distances_Å": {"M–X": 1.76}, "Bader_charges": {"M": 2.46, "X": -1.63}, "gap_at_Γ_eV": {"r²SCAN+rVV10": 4.14, "PBE0-D3(BJ)": 6.0}}, "products": {"distances_Å": {"M–X": 1.96, "M–Y": 1.81, "Y–H": 2.58, "X–H": 1.02}, "Bader_charges": {"M": 2.51, "X": -1.55, "Y": -0.87, "H": 0.66}, "Y's_neighbours_Å": "Al 1.81, La 2.54, La 2.61", "other_bonds_changed": {"made": {"La–F(Y)": 2}, "parted": {"La–O(X)": 1}}, "gap_at_Γ_eV": {"r²SCAN+rVV10": 4.25, "PBE0-D3(BJ)": 6.14}}, "atoms_about_M_in_the_products_Å": "Al(M) 0.00 0.00 0.00; O 0.33 -0.04 1.72; F(Y) 1.25 -0.86 -0.98; O -1.02 -1.46 -0.33; O -1.35 1.13 -0.70; O(X) 1.04 1.57 -0.53; H(H) 1.98 1.61 -0.92; Al -0.29 2.29 -1.53; La -0.13 -2.79 -2.07; O -0.34 3.86 -0.78; O 3.97 0.44 0.71; La 3.66 -0.68 -1.79; O 3.37 2.04 -1.39; O 2.34 -0.20 -3.69; O 2.25 -2.67 -2.71; O 3.23 3.12 1.16; Al 4.25 2.09 0.11; La 2.01 4.41 -0.34", "rates": {"25 °C": {"free_energy_of_reaction_eV": -1.65}, "400 °C": {"free_energy_of_reaction_eV": -1.07}, "900 °C": {"free_energy_of_reaction_eV": -0.31}}}}, {"cell": 2, "atoms_M_and_X": [10, 86], "chosen_for": "being typical", "outcome": "Once put beside the bond, the molecule falls apart with no barrier. It was let go from a structure that the potential had relaxed with the molecule held together, which is no minimum, and which r²SCAN+rVV10 at 400 eV puts about 0.8 eV over the free gas. M and X stay bonded in the products.", "over_the_free_gas_and_the_bare_film_eV": {"products": {"r²SCAN+rVV10": -0.83, "r²SCAN": -0.61, "rev-vdW-DF2": -0.68, "PBE0-D3(BJ)": -0.56}}, "r²SCAN+rVV10": {"zero-point_energies_to_add_eV": {"products": 0.09}, "bare_film": {"M's_neighbours_Å": "O 1.74, O 1.79, O 1.79, O 1.79", "X's_neighbours_Å": "Al 1.73, Al 1.79, La 2.60", "angles_at_X_from_M_degrees": [93, 126], "distances_Å": {"M–X": 1.79}, "Bader_charges": {"M": 2.47, "X": -1.63}, "gap_at_Γ_eV": {"r²SCAN+rVV10": 4.14, "PBE0-D3(BJ)": 6.0}}, "products": {"distances_Å": {"M–X": 2.12, "M–Y": 1.79, "Y–H": 2.16, "X–H": 1.0}, "Bader_charges": {"M": 2.5, "X": -1.53, "Y": -0.88, "H": 0.65}, "Y's_neighbours_Å": "Al 1.79, La 2.60, La 2.62", "other_bonds_changed": {"made": {"Al–O": 1, "La–O": 4, "La–F(Y)": 2}, "parted": {"La–O": 2}}, "gap_at_Γ_eV": {"r²SCAN+rVV10": 4.11, "PBE0-D3(BJ)": 5.99}}, "atoms_about_M_in_the_products_Å": "Al(M) 0.00 0.00 0.00; O 0.11 -1.75 0.20; F(Y) -1.24 0.60 1.15; O 1.06 0.31 -1.42; O 1.30 0.14 1.33; O(X) -1.70 0.09 -1.26; H(H) -2.44 0.17 -0.59; O -0.05 2.81 -0.62; Al -2.40 -1.13 -2.38; O -1.19 -2.39 -2.49; La -2.22 3.00 0.78; O -3.79 -0.20 0.45; La -3.04 -0.49 2.68; O -2.59 2.15 2.90; O -3.67 -2.02 -1.58; Al -4.30 -1.86 0.09", "rates": {"25 °C": {"free_energy_of_reaction_eV": -0.32}, "400 °C": {"free_energy_of_reaction_eV": 0.25}, "900 °C": {"free_energy_of_reaction_eV": 0.99}}}, "doubts": ["Some of these results are doubtful; see the notes after them."], "notes_on_the_results": {"doubts": ["With the gas taken from the path's start, the film relaxes to a form 0.36 eV over its first, so energies over the bare film may be too high by as much."]}}, {"cell": 3, "atoms_M_and_X": [7, 59], "chosen_for": "a low top", "outcome": "Once put beside the bond, the molecule falls apart with no barrier. It was let go from a structure that the potential had relaxed with the molecule held together, which is no minimum, and which r²SCAN+rVV10 at 400 eV puts about 0.7 eV under the free gas. M and X stay bonded in the products.", "over_the_free_gas_and_the_bare_film_eV": {"products": {"r²SCAN+rVV10": -1.67, "r²SCAN": -1.49, "rev-vdW-DF2": -1.34, "PBE0-D3(BJ)": -1.54}}, "r²SCAN+rVV10": {"zero-point_energies_to_add_eV": {"products": 0.12}, "bare_film": {"M's_neighbours_Å": "O 1.78, O 1.78, O 1.78, O 1.79", "X's_neighbours_Å": "Al 1.78, Al 1.90, Al 2.06, La 2.67", "angles_at_X_from_M_degrees": [91, 92, 175], "distances_Å": {"M–X": 1.78}, "Bader_charges": {"M": 2.47, "X": -1.65}, "gap_at_Γ_eV": {"r²SCAN+rVV10": 4.15, "PBE0-D3(BJ)": 6.04}}, "products": {"distances_Å": {"M–X": 1.97, "M–Y": 1.81, "Y–H": 1.92, "X–H": 0.98}, "Bader_charges": {"M": 2.5, "X": -1.51, "Y": -0.87, "H": 0.65}, "Y's_neighbours_Å": "Al 1.81, La 2.53, La 3.12", "other_bonds_changed": {"made": {"La–F(Y)": 1}}, "gap_at_Γ_eV": {"r²SCAN+rVV10": 4.18, "PBE0-D3(BJ)": 6.08}}, "atoms_about_M_in_the_products_Å": "Al(M) 0.00 0.00 0.00; O -0.54 1.49 -0.86; O 1.68 0.06 -0.65; F(Y) 0.83 0.31 1.57; O -0.55 -1.58 -0.69; O(X) -1.55 0.20 1.20; H(H) -1.03 0.15 2.03; Al -2.09 2.18 -0.22; La 2.61 -1.46 1.23; O -0.21 -2.07 2.48; La -2.21 -2.36 1.16; O -3.57 1.27 0.22; Al -3.24 0.68 1.98; O 1.64 2.93 1.98; O -2.33 0.16 3.57; O 2.97 -0.58 3.31", "rates": {"25 °C": {"free_energy_of_reaction_eV": -1.13}, "400 °C": {"free_energy_of_reaction_eV": -0.54}, "900 °C": {"free_energy_of_reaction_eV": 0.21}}}}, {"cell": 3, "atoms_M_and_X": [13, 82], "chosen_for": "low products", "no_result": "r²SCAN+rVV10 gave no result here. The search hadn't ended after 52 DFT calculations."}], "run_times": ["r²SCAN+rVV10 relaxation of the film alone, in VASP, 3 runs (105 atoms): 484 to 6,739 s each on 16 vCPUs (AMD EPYC, Intel Xeon).", "a search for the reaction's paths with the learned potential PET-MAD and D3(BJ), 3 runs (107 atoms): 5,794 to 7,667 s each on 8 vCPUs (AMD EPYC).", "r²SCAN+rVV10 search for the saddle and its two sides, in VASP, with the learned potential PET-MAD choosing the steps, 8 runs (107 atoms): 1,603 to 30,512 s each on 16 vCPUs (AMD EPYC).", "r²SCAN+rVV10 relaxation of the products, in VASP, with the learned potential PET-MAD choosing the steps, 8 runs (107 atoms): 369 to 882 s each on 16 vCPUs (AMD EPYC).", "single points in r²SCAN+rVV10, then rev-vdW-DF2, then r²SCAN, then PBE0-D3(BJ), in VASP, 9 runs (2 to 107 atoms): 238 to 10,388 s each on 16 vCPUs (AMD EPYC, Intel Xeon).", "r²SCAN+rVV10 vibrations of the reacting atoms, by finite differences, in VASP, 10 runs (105 to 107 atoms): 1,225 to 3,869 s each on 16 vCPUs (AMD EPYC, Intel Xeon).", "r²SCAN+rVV10 single points with no spin, opposed spins and as a triplet, in VASP, 5 runs (107 atoms): 1,579 to 6,972 s each on 16 vCPUs (AMD EPYC, Intel Xeon).", "r²SCAN+rVV10 relaxation of the film once the gas is taken out, in VASP, with the learned potential PET-MAD choosing the steps, 5 runs (105 atoms): 683 to 2,459 s each on 16 vCPUs (AMD EPYC, Intel Xeon).", "r²SCAN+rVV10 relaxation and vibrations of the free gas, in VASP (2 atoms): 341 s on 16 vCPUs (Intel Xeon)."]}